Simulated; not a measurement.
{"formula": "RbMnPaSe4", "space_group": "P2_1/m", "property": "orbital make-up of the electronic states", "method": {"name": "r²SCAN+rVV10, with Löwdin's projections of the states", "program": "our DFT code", "known_error": "In our tests on 61 crystals, our DFT code and VASP agreed within 0.05 eV on a centre and 1 point on a share nine times in ten, but another choice of orbitals often changes a share by 10 to 60% of itself, and typically moves a centre by 0.1 eV, or by 0.3 for an early metal's d and 0.7 for a metal's p."}, "notes": ["Our DFT code projects the states on free atoms' orbitals, made orthogonal by Löwdin's method, and our own script averages over energy, so counts and shares are approximate.", "A shell's centre is the mean energy of the middle 80% of its filled states, over all its element's atoms, and its marks are the means around their 10% and 90% points. Its count includes its share of the bonds, so a formally empty shell has one too.", "Energies are from the valence-band top, and states are counted down to −12 eV, or −17 for Rb 4p, Pa 6d and Se 4p. A shell may have gaps between its marks, so its centre is a mean and needn't be a level. Weight in a distant band can pull a mark far out, and the centre too.", "In reality the 5f states of Pa are much changed by spin–orbit coupling and by correlation, which are left out, so their figures are only a rough guide.", "The shares of the highest filled and the lowest empty state are means over any states that are degenerate with them. Those within 0.3 eV can differ, since a flatter band nearby can outweigh that state.", "The rest of the states lies in shells that aren't named, such as most elements' outer s, or in no orbital, as between the atoms. Most metals' empty p shells aren't projected on, so their neighbours' counts and shares take in part of that weight.", "The d shell of Pa is wide enough to take in part of the neighbours' states, so its weight in the filled states can be too high.", "These states are calculated without spin–orbit coupling, which would split Rb 4p and Se 4p.", "The remaining notes are on the crystal's structure and ground state.", "Few compounds of Pa have been made, so a missing competing phase is likelier than usual.", "Without a U, the gap in r²SCAN+rVV10 of a compound with moments on an open d shell can be several times too narrow.", "With spin–orbit coupling a gap in r²SCAN+rVV10 is usually too narrow, so it needn't be nearer the real one than the gap without.", "r²SCAN+rVV10 can choose the wrong magnetic order, or give one to a crystal that really has none."], "values": {"filled_shells": {"Rb 4p": {"electrons_per_atom": 6.0, "centre_eV": -11.19, "lower_mark_eV": -11.3, "upper_mark_eV": -11.1}, "Mn 3d": {"electrons_per_atom": 5.3, "centre_eV": -3.05, "lower_mark_eV": -4.2, "upper_mark_eV": -1.1}, "Pa 6d": {"electrons_per_atom": 2.7, "centre_eV": null, "lower_mark_eV": null, "upper_mark_eV": -1.8}, "Pa 5f": {"electrons_per_atom": 1.7, "centre_eV": -1.68, "lower_mark_eV": -3.3, "upper_mark_eV": -0.6}, "Se 4p": {"electrons_per_atom": 4.6, "centre_eV": -2.65, "lower_mark_eV": -4.3, "upper_mark_eV": -1.1}}, "shares_within_0.3_eV_of_the_valence_band_top_percent": {"Se 4p": 55, "Pa 5f": 24, "Mn 3d": 16, "Pa 6d": 3, "the rest": 3}, "shares_within_0.3_eV_of_the_conduction_band_bottom_percent": {"Pa 5f": 91, "Se 4p": 4, "Mn 3d": 2, "Pa 6d": 2, "the rest": 2}, "shares_of_the_highest_filled_state_percent": {"Se 4p": 65, "Pa 5f": 14, "Mn 3d": 13, "Pa 6d": 6, "the rest": 2}, "shares_of_the_lowest_empty_state_percent": {"Pa 5f": 92, "Se 4p": 3, "Mn 3d": 2, "Pa 6d": 1, "the rest": 2}}, "structure": {"cell": {"a": 6.72, "b": 6.801, "c": 9.361, "beta": 110.34}, "sites": [["Rb", "2e", 0.261, 0.25, 0.4503], ["Mn", "2e", 0.7255, 0.25, 0.8296], ["Pa", "2e", 0.269, 0.25, 0.9458], ["Se", "2e", 0.937, 0.25, 0.6664], ["Se", "2e", 0.9709, 0.25, 0.0902], ["Se", "4f", 0.4647, 0.515, 0.8]], "relaxed_in": "r²SCAN+rVV10", "starting_structure": "a calculated one from the Alexandria database"}, "ground_state": {"method": "r²SCAN+rVV10", "program": "our DFT code", "energy_above_hull_meV_per_atom": 64, "magnetic_order": "antiferromagnetic"}, "notes_on_the_results": {"notes": ["Part of Pa 6d lies far down, among the s bands, which pull its lower mark down to −12.8 eV, and can pull its centre too, which comes out at −4.53 eV, so neither is given as a value.", "The highest energy at which Rb 4p holds most of the states is −11.07 eV, and the next band begins 5.85 eV above that."]}, "run_times": {"this_property": ["Our DFT code, r²SCAN+rVV10 single point with density of states (14 atoms, 100 k-points, 504-point k-mesh for the density of states, spin-polarised): 7.0 min on 16 vCPUs (Intel Xeon)."]}}